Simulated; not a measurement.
{"formula": "BiRhSe", "space_group": "P2_13", "property": "point defect", "of": {"defect": "Se vacancy"}, "method": {"name": "HSE06 supercell at one k-point, with the atoms held where r²SCAN left them after a search in PBEsol, and corrected for its size", "program": "VASP 6.6.1, with our DFT code for the band gap and the permittivities, our DFT code for the step to the valence-band top, and pydefect 0.10.1 for the correction", "known_error": "Seven anion vacancies' levels were 0.5 eV from measured ones on average. Any check of this hybrid's levels against measurement, here or in the notes, used r²SCAN's step from the supercell's highest filled level to the valence-band top. None was repeated with the hybrid's own step, which is used here. That step is calculated in our DFT code, and is taken to be the same in VASP."}, "notes": ["Charges from +2 to −2 were calculated, in a supercell of 48 atoms whose images lie 11.0 Å apart. There, at one k-point, VASP relaxed 14 defect structures with PBEsol, and then, with r²SCAN, the best at each charge that the defect held. A relaxation stops, often at its first step in the second functional, once it is predicted to gain under 4 meV more in the first or 8 meV in the second, and that gain is counted. One that runs out of steps may have up to 50 meV left. The size correction (after Kumagai and Oba) uses a static permittivity of 35.", "The remaining notes are on the crystal's structure and ground state.", "The ground state's two gaps alone don't show whether spin–orbit coupling has inverted the bands.", "Without spin–orbit coupling, the gap in r²SCAN of a compound of Pb, Bi or Po can be far wider than the real one, as it is in PbTe and Bi₂Te₃.", "With spin–orbit coupling a gap in r²SCAN is usually too narrow, unless the bands are inverted, so it needn't be nearer the real one than the gap without."], "caution": "Some of these results are doubtful; see the notes after them.", "values": {"host_band_gap_eV": 0.7, "stable_charges": [2, 1, 0], "transition_levels": [{"charges": "+2/+1", "above_valence_band_eV": 0.13, "below_conduction_band_eV": 0.57}, {"charges": "+1/0", "above_valence_band_eV": 0.17, "below_conduction_band_eV": 0.54}]}, "structure": {"cell": {"a": 6.34}, "sites": [["Bi", "4a", 0.3709, 0.3709, 0.3709], ["Rh", "4a", 0.0127, 0.0127, 0.0127], ["Se", "4a", 0.6219, 0.6219, 0.6219]], "relaxed_in": "r²SCAN", "starting_structure": "a calculated one from the Materials Project"}, "ground_state": {"method": "r²SCAN", "program": "our DFT code", "energy_above_hull_meV_per_atom": 0, "magnetic_order": "none"}, "notes_on_the_results": {"notes": ["VASP then ran HSE06 on three of the defect's structures and on the perfect cell, with the atoms held. Those are the states that were stable in r²SCAN or might become so, and the hybrid hasn't tested any other charge. The valence-band top is the perfect cell's highest level, moved by HSE06's own step from its k-point to the true top, and the gap of 0.7 eV is HSE06's by our DFT code. These values leave out spin–orbit coupling, which narrows the ground state's gap by 0.11 eV. The step from the perfect cell's highest filled level to the valence-band top is 0.31 eV, by two HSE06 runs in our DFT code on r²SCAN's structures: the perfect supercell at its one k-point, and the crystal's own cell on a k-mesh. Having only one k-point shifts that level, usually downwards through the exact exchange, and counting the step from it cancels that error.", "As the Fermi level rises through the gap, the defect's charge goes from +2 to +1, then 0. (+2/+1) lies 0.13 eV above the valence-band top and 0.57 eV below the conduction-band bottom. (+1/0) lies 0.17 eV above the valence-band top and 0.54 eV below the conduction-band bottom. No negative state was found to be stable in the gap.", "Counting from the valence-band top, the study from r²SCAN's energies, in the same gap, has (+2/0) at 0.23 eV.", "At a charge of 0, its 3 nearest Rh (at first 2.56 Å away) move about 0.1 Å outwards, and its nearest Bi (at first 2.76 Å away) moves about 0.55 Å inwards. At a charge of +1, with one unpaired electron, its 3 nearest Rh (at first 2.56 Å away) move about 0.1 Å outwards, and its nearest Bi (at first 2.76 Å away) moves by under 0.05 Å on average. At a charge of +2, its 3 nearest Rh (at first 2.56 Å away) move about 0.1 Å outwards, and its nearest Bi (at first 2.76 Å away) moves about 0.1 Å outwards.", "So near the valence-band top, and at so high a charge, (+2/+1) may not lie in the gap at all, given the error of the correction for the cell's size.", "The charge +1 is stable by only 0.02 eV, which is within this method's error, so it may not be stable at all."]}, "run_times": {"this_property": ["Our DFT code, HSE06 single point with band energies (12 atoms, 54 k-points, bands at 4 k-points): 3.2 min on 16 vCPUs (Intel Xeon).", "Our DFT code, HSE06 single point (12 atoms, 54 k-points): 29 s on 16 vCPUs (Intel Xeon).", "Our DFT code, r²SCAN single point with band energies (12 atoms, 5×5×5 k-mesh, bands at 4 k-points): 16 s on 4 vCPUs (Intel Xeon).", "Our DFT code, r²SCAN DFPT Γ-point phonons, permittivity and Born charges with their ground state (12 atoms, 250 k-points, 360-point k-mesh for the field's response in a reduced basis): 33 min on 16 vCPUs (Intel Xeon).", "pydefect, finite-size charge corrections, 15 runs: 2 to 3 s each on 4 vCPUs (AMD EPYC), summing to 32 s.", "Its runs, timed or not, include those on the perfect crystal, and the semilocal search for the defect's structures."]}}